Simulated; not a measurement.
{"formula": "TaSiSb", "space_group": "P4/nmm", "property": "relaxed structure and formation energy", "method": {"name": "r²SCAN", "program": "dft", "known_error": "On compounds other than oxides and halides in our tests, it missed measured formation enthalpies by 0.06 eV per atom and volumes by 1.6% on average. Its competing phases and elements may have used any of our builds. Put on one zero, their energies agreed within 0.13 meV per atom in nine of ten, but about one magnetic run in fifty ended in another state."}, "notes": ["A learned potential took the relaxation's first steps, and DFT finished it. No distortion of lower symmetry was looked for, except any that an order of spins or orbitals brings, so the crystal may be unstable against one.", "The values with spin–orbit coupling rest on a further run, with no atom moved. All the others leave it out.", "The hull is built from a list of measured and predicted phases of these elements, in the same method. Most of those were relaxed by a learned potential and then loosely by DFT, which in a few left the potential's cell as it was.", "In our tests the cohesive energies of 22 transition metals missed by 0.4 eV per atom on average, and a compound carries its elements' errors in proportion.", "The states at the Fermi level are averaged over about 0.1 eV.", "The formation energy is relative to bcc Ta, diamond Si and rhombohedral Sb.", "Our list of phases has no other structure of this formula, so none was compared."], "structure": {"origin_choice": 2, "cell": {"a": 3.658, "c": 8.158}, "sites": [["Ta", "2c", 0.25, 0.25, 0.2385], ["Si", "2a", 0.75, 0.25, 0], ["Sb", "2c", 0.25, 0.25, 0.6169]], "relaxed_in": "r²SCAN", "before_relaxation": {"source": "a calculated one from the Alexandria database", "space_group": "P4/nmm", "origin_choice": 2, "cell": {"a": 3.677, "c": 8.195}, "sites": [["Ta", "2c", 0.25, 0.25, 0.2384], ["Si", "2a", 0.75, 0.25, 0], ["Sb", "2c", 0.25, 0.25, 0.6162]]}}, "values": {"formation_energy_eV_per_atom": -0.319, "energy_above_hull_meV_per_atom": 67, "cohesive_energy_eV_per_atom": 5.38, "band_gap_eV": 0.0, "states_at_fermi_level_per_eV_per_atom": 0.2, "unenhanced_sommerfeld_coefficient_mJ_per_K2_per_mol_of_atoms": 0.46, "density_g_per_cm3": 10.06, "volume_Å3_per_atom": 18.19, "magnetic_order": "none", "formation_energy_with_spin_orbit_eV_per_atom": -0.316, "band_gap_with_spin_orbit_eV": 0.0, "states_at_fermi_level_with_spin_orbit_per_eV_per_atom": 0.18, "dimensions_of_bonding": 3, "is_polar": false, "nearest_neighbours_Å": {"Si–Si": 2.59, "Ta–Si": 2.67, "Ta–Sb": 2.84}, "neighbours": {"Ta": "4 Si at 2.67 Å and 5 Sb (4 at 2.84 and 1 at 3.09 Å)", "Si": "4 Si at 2.59 Å and 4 Ta at 2.67 Å", "Sb": "5 Ta (4 at 2.84 and 1 at 3.09 Å) and 4 Sb at 3.21 Å"}, "shortest_distances_of_other_pairs_Å": {"Si–Sb": 3.62, "Ta–Ta": 3.66}, "lowest_mixture_of_other_formulas": [{"formula": "Ta5Si3", "space_group": "I4/mcm", "share_of_atoms": 0.381, "formation_energy_eV_per_atom": -0.669, "structure_is_from": "the Materials Project"}, {"formula": "Sb", "share_of_atoms": 0.333}, {"formula": "TaSi2", "space_group": "P6_422", "share_of_atoms": 0.286, "formation_energy_eV_per_atom": -0.46, "structure_is_from": "the Materials Project"}], "energy_above_that_mixture_meV_per_atom": 67}, "notes_on_the_results": {"notes": ["The relaxed crystal is itself among the listed phases, one built by analogy with a form of TaSiAs.", "No lower state came from starting with parallel spins.", "Its electrons could fill whole bands, but these overlap the next by at least 0.80 eV."]}, "run_times": {"relaxation_and_ground_state": ["The learned potential PET-MAD, first guess at the structure, which DFT may not use (6 atoms): 11 s on 4 vCPUs (AMD EPYC).", "r²SCAN single point, 5 runs (6 atoms): from 5 s (100 k-points, spin-polarised) to 8 s (768 k-points) on 4 vCPUs (AMD EPYC), summing to 32 s.", "r²SCAN relaxation (6 atoms, 384 k-points, 6 steps): 11 s on 4 vCPUs (AMD EPYC).", "r²SCAN single point with band energies (6 atoms, 384 k-points, bands at 205 k-points): 11 s on 4 vCPUs (AMD EPYC).", "r²SCAN single point with density of states (6 atoms, 216 k-points, 1,728-point k-mesh for the density of states): 8 s on 4 vCPUs (AMD EPYC).", "r²SCAN+SOC single point with density of states (6 atoms, 216 k-points, 1,728-point k-mesh for the density of states): 15 s on 16 vCPUs (AMD EPYC).", "Together these used 8.9 vCPU-minutes."]}}